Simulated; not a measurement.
{"series": "Defects between the atoms in β-Ga2O3, at a charge of +5, as scatterers of heat", "what_changes": "the guest", "about": "These values are gathered from the members' own records, and the series may have further members that aren't given here. A pair of members is compared in the methods that have both. The methods disagree on it if two put it in opposite orders, each by more than any stated margin, and it's otherwise too close to tell if one is within that margin. Signs are counted likewise. A percentage is null where the mean size is within the margin. Agreement between methods doesn't show that they're right.", "quantities": [{"quantity": "the thermal resistivity that 1e20 defects per cm³ add at 300 K, in m K/kW", "methods_and_checks": ["Each value is from VASP's force constants in that method, our T-matrix for one defect, and phono3py's Boltzmann equation, with our own sum over the three lowest branches. HSE06 and PBEsol take part of their force constants from r²SCAN, so the three aren't independent. Scattering by free carriers is left out, and for dopants that give them the measured added resistivity is typically four times r²SCAN's. For other impurities r²SCAN's is typically off by a factor of 1.6, either way. Both missed our pass mark of 1.5. Defects nearly always lower the conductivity, so the tally of signs says little here."], "members": [{"member": "P", "note": "It's rough in every method, for a reason that its own record gives.", "r²SCAN": 66.9, "HSE06": 82.2, "PBEsol": 66.0}, {"member": "As", "r²SCAN": 30.9, "HSE06": 35.2, "PBEsol": 35.6}], "agreement": {"all methods": {"on_each_member's_sign": {"agree": 2, "disagree": 0}, "on_each_pair's_order": {"agree": 1, "disagree": 0}}, "HSE06 against r²SCAN": {"on_each_member's_sign": {"agree": 2, "disagree": 0}, "on_each_pair's_order": {"agree": 1, "disagree": 0}, "mean_difference": 9.8, "mean_absolute_difference_as_percent_of_the_mean_size": 20.0, "mean_absolute_difference_in_changes_between_members_as_percent_of_their_mean_size": 30.6}, "PBEsol against r²SCAN": {"on_each_member's_sign": {"agree": 2, "disagree": 0}, "on_each_pair's_order": {"agree": 1, "disagree": 0}, "mean_difference": 1.9, "mean_absolute_difference_as_percent_of_the_mean_size": 5.7, "mean_absolute_difference_in_changes_between_members_as_percent_of_their_mean_size": 15.6}}}, {"quantity": "the fall in the conductivity, as a mean over directions, at 300 K with 1e20 defects per cm³, in per cent", "methods_and_checks": ["Each value is from VASP's force constants in that method, our T-matrix for one defect, and phono3py's Boltzmann equation, with our own sum over the three lowest branches. HSE06 and PBEsol take part of their force constants from r²SCAN, so the three aren't independent. Scattering by free carriers is left out, and for dopants that give them the measured added resistivity is typically four times r²SCAN's. For other impurities r²SCAN's is typically off by a factor of 1.6, either way. Both missed our pass mark of 1.5. Defects nearly always lower the conductivity, so the tally of signs says little here."], "members": [{"member": "P", "note": "It's rough in every method, for a reason that its own record gives.", "r²SCAN": 56.0, "HSE06": 57.5, "PBEsol": 53.2}, {"member": "As", "r²SCAN": 37.0, "HSE06": 36.7, "PBEsol": 38.0}], "agreement": {"margin": 1.0, "all methods": {"on_each_member's_sign": {"agree": 2, "disagree": 0}, "on_each_pair's_order": {"agree": 1, "disagree": 0}}, "HSE06 against r²SCAN": {"on_each_member's_sign": {"agree": 2, "disagree": 0}, "on_each_pair's_order": {"agree": 1, "disagree": 0}, "mean_difference": 0.6, "mean_absolute_difference_as_percent_of_the_mean_size": 1.9, "mean_absolute_difference_in_changes_between_members_as_percent_of_their_mean_size": 9.5}, "PBEsol against r²SCAN": {"on_each_member's_sign": {"agree": 2, "disagree": 0}, "on_each_pair's_order": {"agree": 1, "disagree": 0}, "mean_difference": -0.9, "mean_absolute_difference_as_percent_of_the_mean_size": 4.1, "mean_absolute_difference_in_changes_between_members_as_percent_of_their_mean_size": 20.0}}}]}